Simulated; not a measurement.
{"material": "amorphous SiO₂/largely crystalline HfO₂ with an oxide layer of 50% Na and 50% Nb", "family": "dipole layers between amorphous silica and largely crystalline hafnia", "design": {"dopant": "Na", "codopant": "Nb", "share": 50}, "added_cations_1e14_per_cm2": {"Na": 3.63, "Nb": 3.63}, "method": "Learned potentials made this structure. NEP89 quenched the two films, and PET-MAD relaxed them, and then, with every mass set to 25 u, melted the middle of the stack at 5000 K, held it at 3200 K for 4.5 ps, cooled it to 1400 K in 9 ps and then to 100 K, and relaxed it. r²SCAN at 500 eV (PAW, Γ point, dipole correction) then relaxed it for up to 12 steps, towards 0.12 eV/Å. Atoms tagged 0 stayed where the potentials put them, and those tagged 2 moved as one body. The undoped stacks' and crystalline oxides' values were calculated beforehand in the DFT code, with the same PAW files. A threshold shift is the vacuum step of a blank, which is the same stack with a layer of HfO₂, less this stack's.", "check_against_measurements": "This method missed its check: for six elements, differences between mean shifts were 0.32 V off, where 0.25 was allowed and predicting no change gives 0.44. That supports a large change's direction, and not its size. The other quantities are unchecked. No measured shift was compared for Na. No measured shift was compared for Nb.", "limits": "There is no silicon channel, gate metal or fixed charge, and the layer was put at the interface by hand. The potentials have no explicit long-range electrostatics. PET-MAD's energies favour large dipoles more than r²SCAN's do, so it probably exaggerates differences between layers. The slab's free faces can set its gap. The melt's height is fixed by an assumed volume for each oxide, which the added thickness mostly repeats.", "note": "This is one small glass. Its step scatters from glass to glass by 0.6 to 1.2 V, depending on the layer, so only the mean of many is a prediction. A state's shares are as the DFT code divides it among the atoms, and another division would give other shares.", "zero_of_the_shifts": "The blank only adds HfO₂ to HfO₂, which should shift nothing, yet its vacuum step lies 0.26 ± 0.05 V from that of the stack with no layer, for an unknown cause. So the zero of these shifts is unsure by about that much, and those from the blank were mostly more negative than the measured ones.", "threshold_shift_of_all_cells_V": {"mean": -1.181, "standard_error": 0.086, "cells": 126, "mean_from_the_stack_with_no_layer": -0.92}, "r2SCAN": {"vacuum_step_hafnia_less_silica_eV": 0.76, "slab_gap_eV": 3.504, "highest_filled_state_shares": {"O": 0.95, "Si": 0.0, "Hf": 0.05, "Nb": 0.0, "Na": 0.0}, "lowest_empty_state_shares": {"O": 0.7, "Si": 0.26, "Hf": 0.0, "Nb": 0.01, "Na": 0.04}, "threshold_shift_V": -1.508, "largest_force_left_eV_per_angstrom": 0.102, "dopants": {"Na": {"effective_coordination_number": 4.06, "oxygen_bond_angstrom": 2.36, "share_of_its_oxygens_on_Si": 0.47, "share_of_its_oxygens_on_Hf": 0.41}, "Nb": {"effective_coordination_number": 4.27, "oxygen_bond_angstrom": 1.888, "share_of_its_oxygens_on_Si": 0.19, "share_of_its_oxygens_on_Hf": 0.56}}, "Si_O_Si_bridges": 46, "oxygens_on_one_Si": 4, "O_O_bonds": 0}, "structure_from_the_learned_potentials": {"cell_angstrom": [10.5, 10.5, 29.0], "elements": "O Si Si O Si Si O O O O O O O O Si Si O Si O O Si O Si O O O O O O O O O Si Si Si Si O Si O O O O O O O O O Si Si Si O O Si O Si Si Si O O Si O Si O O O O O O O O Si O O O O Hf O Hf Hf O O Hf O O Hf O O O O O O O O O Hf O O O O Hf Hf O Hf Hf Hf O O Hf O Hf O O Hf Hf Hf O Hf O Hf Hf O Hf O O O O O O O O O O O O Hf O O Hf O O Hf Hf O O O O O O Nb O Na O Na Na O Nb O Na O O Nb Nb O O", "tags": "00111101010010011110101010000111100000111001111110000100010111100000100121211221211121122222111212121221122221222221121211111112212111122221121211111111111111111111", "positions_angstrom": [[3.792, 8.636, 7.712], [7.759, 6.128, 5.979], [9.797, 1.157, 9.51], [5.064, 7.09, 12.348], [0.248, 8.716, 9.126], [2.382, 9.764, 11.293], [2.529, 9.743, 5.783], [3.842, 5.001, 9.859], [0.84, 8.974, 7.586], [9.857, 7.32, 9.101], [9.82, 1.981, 8.115], [0.315, 0.647, 6.095], [1.336, 8.806, 10.408], [5.934, 2.507, 5.689], [5.158, 8.145, 8.454], [6.178, 7.281, 11.199], [7.633, 0.476, 12.502], [3.208, 1.165, 9.081], [8.514, 1.508, 10.312], [5.305, 6.587, 8.071], [1.163, 2.126, 11.81], [7.894, 6.068, 7.59], [3.499, 3.633, 10.779], [7.062, 10.428, 5.643], [6.581, 3.391, 9.373], [6.581, 5.103, 5.531], [7.075, 1.338, 7.841], [5.059, 8.904, 5.406], [7.426, 7.683, 5.57], [5.391, 8.154, 10.042], [3.235, 8.972, 12.464], [7.438, 1.253, 19.297], [7.336, 4.318, 10.475], [0.003, 4.905, 6.118], [1.467, 10.311, 6.868], [2.9, 5.617, 5.912], [6.392, 8.9, 7.711], [5.436, 4.038, 5.996], [6.114, 1.145, 10.501], [4.674, 3.142, 11.635], [7.524, 3.279, 11.734], [0.161, 3.307, 5.965], [8.515, 2.015, 5.792], [6.68, 5.794, 10.773], [1.815, 0.608, 12.065], [6.032, 2.074, 14.035], [2.896, 2.666, 9.554], [7.369, 1.649, 11.431], [6.073, 1.848, 9.027], [7.073, 1.446, 6.223], [10.377, 5.223, 7.717], [4.625, 1.343, 8.42], [3.629, 8.592, 6.076], [8.779, 4.842, 9.769], [6.535, 8.962, 6.072], [9.963, 1.967, 6.495], [4.356, 5.309, 8.336], [0.571, 3.07, 16.189], [9.2, 5.596, 5.397], [7.302, 9.451, 12.971], [3.322, 10.459, 10.16], [4.524, 8.295, 13.28], [9.859, 10.056, 9.354], [1.372, 5.433, 5.444], [4.016, 4.548, 5.325], [2.956, 5.472, 7.538], [5.168, 4.098, 7.612], [2.117, 0.875, 7.942], [9.464, 4.34, 18.064], [3.246, 7.139, 5.505], [9.157, 5.873, 8.57], [0.48, 1.88, 10.352], [4.199, 7.495, 23.675], [2.423, 6.782, 17.969], [0.701, 10.309, 23.63], [5.966, 10.456, 19.596], [4.151, 9.229, 20.091], [0.701, 3.689, 22.14], [4.201, 8.941, 22.153], [7.308, 6.912, 16.151], [5.953, 5.104, 21.658], [2.378, 5.368, 19.55], [7.9, 9.468, 16.798], [4.143, 6.497, 19.914], [4.2, 3.688, 22.142], [2.05, 3.503, 11.642], [0.051, 0.23, 15.169], [5.953, 10.354, 21.668], [0.7, 5.055, 23.615], [7.698, 10.308, 23.629], [7.703, 5.056, 23.615], [2.451, 5.103, 21.659], [7.757, 4.025, 20.037], [9.308, 7.177, 18.203], [2.431, 0.182, 19.497], [7.698, 2.251, 23.671], [7.406, 6.496, 19.588], [7.698, 7.496, 23.673], [4.364, 1.215, 19.414], [5.95, 6.351, 23.245], [7.344, 7.848, 17.998], [4.199, 2.249, 23.673], [0.701, 8.942, 22.155], [0.73, 2.81, 18.306], [7.907, 2.958, 18.243], [2.451, 2.574, 21.858], [9.451, 7.828, 21.863], [7.7, 8.942, 22.154], [9.449, 10.355, 21.673], [5.805, 5.251, 19.57], [5.95, 7.828, 21.862], [2.45, 10.355, 21.671], [9.45, 6.349, 23.245], [9.449, 1.107, 23.254], [2.45, 6.35, 23.245], [0.67, 9.205, 19.984], [9.335, 5.605, 19.602], [0.7, 2.251, 23.67], [9.51, 0.141, 19.407], [5.95, 1.103, 23.252], [5.654, 9.193, 18.014], [0.736, 7.995, 18.243], [6.499, 5.037, 14.524], [7.7, 3.037, 16.206], [0.727, 3.983, 20.008], [5.486, 6.613, 17.752], [2.44, 4.078, 18.021], [9.45, 2.576, 21.859], [4.204, 10.307, 23.627], [8.345, 9.118, 14.145], [4.202, 5.054, 23.615], [10.201, 9.733, 17.726], [0.672, 6.525, 19.754], [9.511, 1.715, 18.069], [4.016, 7.941, 18.504], [9.451, 5.103, 21.657], [5.949, 2.575, 21.859], [7.699, 3.69, 22.14], [2.451, 7.829, 21.863], [4.127, 3.931, 19.993], [4.047, 2.801, 18.12], [2.45, 1.106, 23.253], [7.747, 9.231, 19.847], [0.7, 7.495, 23.674], [0.03, 7.829, 16.023], [4.637, 4.632, 16.085], [5.973, 3.787, 18.205], [0.225, 2.4, 13.084], [0.915, 1.887, 14.848], [7.334, 8.289, 11.79], [5.903, 10.401, 15.877], [5.688, 9.468, 13.45], [4.232, 1.431, 12.991], [0.985, 3.782, 9.074], [2.5, 9.277, 18.064], [6.018, 3.165, 15.411], [2.646, 1.695, 14.648], [9.292, 5.566, 16.078], [5.056, 1.954, 16.581], [4.451, 7.594, 14.757], [5.604, 6.185, 15.63], [9.483, 9.304, 15.806], [0.698, 1.259, 19.819], [2.35, 1.577, 17.966]]}, "structure_after_r2SCAN": {"cell_angstrom": [10.5, 10.5, 29.0], "elements": "O Si Si O Si Si O O O O O O O O Si Si O Si O O Si O Si O O O O O O O O O Si Si Si Si O Si O O O O O O O O O Si Si Si O O Si O Si Si Si O O Si O Si O O O O O O O O Si O O O O Hf O Hf Hf O O Hf O O Hf O O O O O O O O O Hf O O O O Hf Hf O Hf Hf Hf O O Hf O Hf O O Hf Hf Hf O Hf O Hf Hf O Hf O O O O O O O O O O O O Hf O O Hf O O Hf Hf O O O O O O Nb O Na O Na Na O Nb O Na O O Nb Nb O O", "tags": "00111101010010011110101010000111100000111001111110000100010111100000100121211221211121122222111212121221122221222221121211111112212111122221121211111111111111111111", "positions_angstrom": [[3.792, 8.636, 7.712], [7.759, 6.128, 5.979], [9.748, 1.142, 9.508], [4.901, 7.12, 12.336], [0.162, 8.756, 9.089], [2.231, 9.872, 11.283], [2.529, 9.743, 5.783], [3.867, 5.025, 9.872], [0.84, 8.974, 7.586], [9.827, 7.33, 9.081], [9.82, 1.981, 8.115], [0.315, 0.647, 6.095], [1.198, 8.942, 10.373], [5.934, 2.507, 5.689], [5.158, 8.145, 8.454], [6.065, 7.314, 11.239], [7.386, 0.568, 12.591], [3.186, 1.239, 9.07], [8.579, 1.541, 10.459], [5.305, 6.587, 8.071], [1.024, 2.155, 11.802], [7.894, 6.068, 7.59], [3.435, 3.631, 10.719], [7.062, 10.428, 5.643], [6.59, 3.418, 9.358], [6.581, 5.103, 5.531], [7.075, 1.338, 7.841], [5.059, 8.904, 5.406], [7.426, 7.683, 5.57], [5.318, 8.166, 10.037], [3.033, 8.982, 12.374], [6.644, 1.737, 19.39], [7.292, 4.364, 10.488], [0.003, 4.905, 6.118], [1.467, 10.311, 6.868], [2.9, 5.617, 5.912], [6.392, 8.9, 7.711], [5.436, 4.038, 5.996], [6.157, 1.135, 10.437], [4.567, 3.006, 11.547], [7.421, 3.322, 11.745], [0.161, 3.307, 5.965], [8.515, 2.015, 5.792], [6.63, 5.84, 10.797], [1.691, 0.668, 12.157], [5.455, 2.049, 14.288], [2.858, 2.775, 9.409], [7.312, 1.686, 11.45], [6.065, 1.877, 9.011], [7.073, 1.446, 6.223], [10.377, 5.223, 7.717], [4.625, 1.343, 8.42], [3.629, 8.592, 6.076], [8.754, 4.87, 9.786], [6.535, 8.962, 6.072], [9.963, 1.967, 6.495], [4.356, 5.309, 8.336], [-0.14, 3.463, 16.096], [9.2, 5.596, 5.397], [7.052, 9.519, 13.01], [3.215, 10.601, 10.213], [4.276, 8.324, 13.227], [9.694, 10.055, 9.227], [1.372, 5.433, 5.444], [4.016, 4.548, 5.325], [2.956, 5.472, 7.538], [5.168, 4.098, 7.612], [2.117, 0.875, 7.942], [8.685, 4.794, 18.093], [3.246, 7.139, 5.505], [9.157, 5.873, 8.57], [0.528, 1.77, 10.281], [3.37, 8.012, 23.713], [1.617, 7.264, 18.044], [-0.127, 10.826, 23.668], [5.16, 10.931, 19.625], [3.356, 9.734, 20.116], [-0.128, 4.206, 22.178], [3.373, 9.458, 22.191], [6.543, 6.987, 16.271], [5.125, 5.621, 21.697], [1.564, 5.842, 19.594], [7.161, 9.678, 16.603], [3.34, 6.999, 19.966], [3.372, 4.205, 22.181], [1.968, 3.495, 11.561], [-0.539, 0.633, 15.183], [5.124, 10.871, 21.707], [-0.128, 5.572, 23.654], [6.87, 10.826, 23.668], [6.874, 5.573, 23.654], [1.623, 5.62, 21.698], [6.97, 4.53, 20.087], [8.521, 7.636, 18.234], [1.661, 0.703, 19.533], [6.87, 2.768, 23.709], [6.589, 6.972, 19.59], [6.87, 8.013, 23.712], [3.57, 1.717, 19.441], [5.121, 6.868, 23.284], [6.551, 8.242, 17.959], [3.37, 2.766, 23.712], [-0.128, 9.46, 22.194], [-0.074, 3.279, 18.327], [7.115, 3.424, 18.335], [1.623, 3.091, 21.896], [8.622, 8.345, 21.902], [6.872, 9.459, 22.192], [8.621, 10.872, 21.712], [4.992, 5.74, 19.621], [5.121, 8.345, 21.901], [1.622, 10.872, 21.709], [8.621, 6.866, 23.284], [8.62, 1.624, 23.293], [1.622, 6.868, 23.284], [-0.166, 9.722, 20.042], [8.535, 6.073, 19.637], [-0.128, 2.768, 23.708], [8.695, 0.636, 19.497], [5.122, 1.62, 23.29], [4.899, 9.622, 18.038], [-0.049, 8.466, 18.36], [5.622, 5.159, 14.586], [6.942, 3.39, 16.304], [-0.102, 4.475, 20.036], [4.616, 7.03, 17.758], [1.596, 4.574, 18.042], [8.621, 3.093, 21.898], [3.376, 10.824, 23.665], [8.092, 9.17, 14.156], [3.373, 5.572, 23.654], [9.356, 10.202, 17.785], [-0.14, 7.014, 19.835], [8.709, 2.176, 18.124], [3.215, 8.422, 18.552], [8.623, 5.62, 21.696], [5.12, 3.092, 21.897], [6.871, 4.207, 22.179], [1.623, 8.346, 21.901], [3.288, 4.43, 19.999], [3.25, 3.318, 18.117], [1.622, 1.623, 23.291], [6.949, 9.724, 19.861], [-0.128, 8.012, 23.712], [-0.504, 8.249, 16.176], [3.804, 4.79, 16.241], [5.2, 4.252, 18.29], [-0.076, 2.547, 12.892], [0.35, 2.261, 14.827], [7.173, 8.36, 11.824], [5.228, 10.743, 15.922], [5.438, 9.477, 13.428], [3.758, 1.567, 13.098], [0.855, 3.766, 9.166], [1.689, 9.765, 18.133], [5.288, 3.329, 15.503], [2.099, 2.108, 14.709], [8.696, 6.014, 16.141], [4.364, 2.229, 16.774], [3.903, 7.707, 14.671], [4.825, 6.327, 15.767], [8.927, 9.688, 15.906], [-0.081, 1.764, 19.837], [1.565, 2.066, 17.97]]}, "run_times": ["melt and quench of 2 cells with the learned potential PET-MAD, 64 runs (164 atoms): 2,143 to 8,063 s each on 4 vCPUs (AMD EPYC, Intel Xeon).", "r²SCAN relaxation, 127 runs (164 atoms): 98 to 1,112 s each on 16 vCPUs (AMD EPYC, Intel Xeon).", "HSE06 single point, 3 runs (164 atoms): 463 to 929 s each on 16 vCPUs (AMD EPYC, Intel Xeon)."]}